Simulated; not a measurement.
{"formula": "Si2ON2", "space_group": "Cmc2_1", "property": "point defect", "of": {"defect": "As on Si's site"}, "method": {"name": "HSE06 supercell at one k-point, with the atoms relaxed from where r²SCAN left them after a search in PBEsol, and corrected for its size, with r²SCAN's changes of energy in a larger supercell of 160 atoms", "program": "VASP 6.6.1, with our DFT code for the band gap and the permittivities, and pydefect 0.10.1 for the correction", "known_error": "Twenty donors' levels were 0.13 eV from measured ones on average, but the eight deeper than 0.1 eV were 0.3 off and the worst 1.2; those tests had no larger supercell and no relaxation in the hybrid. This method failed a later check on impurities of many sorts, though it would have passed without the cases in Ge. It missed 11 of 52 measured levels, and we allowed at most a fifth. With each missed one put at a band edge, it was off by 17% of the gap on average, and a guess of mid-gap by 24%. That leaves out 54 more, which it hadn't settled or hadn't been run for. Of the 33 in hosts other than Ge it missed 2, and was off by 9%, against that guess's 24%."}, "notes": ["Charges from +1 to −3 were calculated, in a supercell of 80 atoms whose images lie 10.5 Å apart. There, at one mean-value k-point, away from Γ, VASP relaxed 27 defect structures with PBEsol, and then, with r²SCAN, the best at each charge that the defect held. A relaxation stops, often at its first step in the second functional, once it is predicted to gain under 4 meV more in the first or 8 meV in the second, and that gain is counted. One that runs out of steps may have up to 50 meV left. The size correction (after Kumagai and Oba) uses a static permittivity of 5.3 to 6.4 by axis.", "Only the nearest neighbours are listed, so longer bonds may be left out.", "The remaining notes are on the crystal's structure and ground state.", "The gap in r²SCAN is typically 20 to 30% too narrow, by our tests."], "caution": "Some of these results are doubtful; see the notes after them.", "values": {"host_band_gap_eV": 6.59, "stable_charges": [1, -1, -3], "transition_levels": [{"charges": "+1/-1", "above_valence_band_eV": 3.63, "below_conduction_band_eV": 2.96}, {"charges": "-1/-3", "above_valence_band_eV": 5.62, "below_conduction_band_eV": 0.97}]}, "structure": {"cell": {"a": 8.885, "b": 5.501, "c": 4.856}, "sites": [["Si", "8b", 0.1768, 0.1506, 0], ["O", "4a", 0, 0.2108, 0.0513], ["N", "8b", 0.2183, 0.1241, 0.6552]], "relaxed_in": "r²SCAN", "starting_structure": "a measured one from the Crystallography Open Database"}, "ground_state": {"method": "r²SCAN", "program": "our DFT code", "energy_above_hull_meV_per_atom": 0, "magnetic_order": "none"}, "notes_on_the_results": {"notes": ["VASP then relaxed the perfect cell and five of the defect's structures in HSE06, on the same lattice. The perfect cell's atoms moved by up to 0.03 Å, which gained 0.02 eV, and the defect's structures were given the same moves beforehand. The valence-band top is the perfect cell's highest level, moved by r²SCAN's step from its k-point to the true top. The gap of 6.59 eV is HSE06's by our DFT code on r²SCAN's structure, less the 0.02 eV by which relaxing narrowed it at the cell's k-point.", "With r²SCAN, VASP also relaxed the states that are stable or nearly so in a larger supercell, of 160 atoms whose images lie 13.2 Å apart, and corrected them likewise. That changed their energies by −0.02 eV at +1, +0.06 eV at 0, +0.17 eV at −1, −0.04 eV at −2 and −0.15 eV at −3. HSE06 wasn't run in that cell, and its energies at those charges are given the same changes. A still larger cell might move a level by up to as much again, either way.", "As the Fermi level rises through the gap, the defect's charge goes from +1 to −1, then −3. (+1/−1) lies 3.63 eV above the valence-band top and 2.96 eV below the conduction-band bottom. It takes more than one electron at once (negative U), and there the charge 0 lies 0.16 eV higher. (−1/−3) lies 5.62 eV above the valence-band top and 0.97 eV below the conduction-band bottom. It takes more than one electron at once (negative U), and there the charge −2 lies 0.34 eV higher.", "Counting from the valence-band top, the study from r²SCAN's energies, in HSE06's gap of 6.61 eV on r²SCAN's structure, has (+1/−1) at 3.62 eV; (−1/−3) at 5.63 eV.", "At a charge of +1, it has 1 O at 1.70 Å and 3 N at 1.76 Å, where Si had 1 O at 1.62 Å and 3 N at 1.72 Å. At a charge of −1, it has 3 N at 1.89 to 2.08 Å and 1 O at 1.98 Å, where Si had 1 O at 1.62 Å and 3 N at 1.72 Å, and lies 0.4 Å off the site, and one O atom has moved 0.8 Å away from the defect's site. At a charge of −3, it has 2 N at 1.94 to 2.00 Å, 1 O at 2.26 Å and 1 Si at 2.36 Å, where Si had 1 O at 1.62 Å and 3 N at 1.72 Å (of which 1 N is now 2.65 Å away), and lies 0.6 Å off the site, and one O atom has moved 1.5 Å away from the defect's site.", "The defect's own relaxation in HSE06 gained 0.01 eV at +1, 0.01 eV at 0, 0.01 eV at −1, 0.02 eV at −2 and 0.02 eV at −3.", "The following capture's numbers are only for information, and aren't settled, since one of its two states isn't counted as stable. At a charge of −1 the defect can capture a hole from the valence-band top, which frees 3.47 eV. The atoms then move, by 2.8 amu^½ Å in mass-weighted distance, and give 1.37 eV to phonons, so the emission peaks at 2.11 eV. Of that relaxation, 0.28 eV is the correction for the cell's size, mostly for the ions' polarisation beyond it. The motion and its forces are only those within the cell. By the forces that set off that motion, the phonons' mean energy is 74 meV, and so the Huang–Rhys factor is 18. That makes the band 0.75 eV wide at half its height in the cold, and 0.79 eV at 300 K. The two states' parabolas cross 0.81 eV up, which is the classical barrier to capture without light. Any error in HSE06's gap passes into these energies. This capture is at the level (0/−1), 3.47 eV above the valence-band top and 3.12 eV below the conduction-band bottom. That isn't among the levels above, since the state at a charge of 0 misses being stable by 0.16 eV where it comes nearest. In that state, with one unpaired electron and 87% of the atoms' spin on one As, one O and one N, it has 3 N at 1.83 to 1.91 Å and 1 O at 1.87 Å, where Si had 1 O at 1.62 Å and 3 N at 1.72 Å.", "HSE06 often makes so wide a gap too narrow, by a few tenths of an eV or, in the widest, by over 2 eV, so levels may lie further from one edge or both than is given, and one just inside the true gap may be missed.", "The functionals r²SCAN, HSE06 and DD-RSH-CAM agree that this defect can turn positive (a donor level) or negative (an acceptor level), and that it is stable at a charge of +1, −1 and −3. A level counts here however deep it is, and needn't dope the crystal. Further charges may be stable in r²SCAN. Of the levels that can be compared, (+1/−1) differs most: r²SCAN, HSE06 and DD-RSH-CAM put it 55%, 55% and 61% of the way up their gaps, and differ by 6% of the gap. These results aren't independent: each hybrid starts from r²SCAN's structures and spins and tries no other charge, and r²SCAN takes HSE06's band edges.", "Across a series of dopants on Si's site in this crystal, r²SCAN, HSE06 and DD-RSH-CAM mostly agree on the trend of the levels that all three give as values. Among 9 dopants, 36 pairs of those levels have the same charges and lie at least 5% of the gap apart in some functional, and all three put 34 of these pairs in the same order. That leaves out any level that one of them doesn't settle, on which they may agree less. On whether a dopant can turn positive, negative, both or neither anywhere in the gap, they agree for 6 of the 7 whose stable charges all three give."]}, "run_times": {"this_property": ["Our DFT code, r²SCAN single point (10 atoms, 72 k-points): 4 s on 4 vCPUs (AMD EPYC).", "Our DFT code, HSE06 single point with band energies (10 atoms, 60 k-points, bands at 2 k-points): 28 s on 16 vCPUs (AMD EPYC).", "Our DFT code, r²SCAN single point with band energies (10 atoms, 180 k-points, bands at 4 k-points): 5 s on 4 vCPUs (AMD EPYC).", "Our DFT code, r²SCAN DFPT Γ-point phonons, permittivity and Born charges with their ground state (10 atoms, 72 k-points, further k-points of its own for the field's response): 14 s on 16 vCPUs (AMD EPYC).", "pydefect, finite-size charge corrections, 37 runs: 2 to 3 s each on 4 vCPUs, summing to 75 s.", "Its runs, timed or not, include those on the perfect crystal, and the semilocal search for the defect's structures."]}}